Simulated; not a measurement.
{"formula": "BaMgBiF", "space_group": "P4/nmm", "property": "point defect", "of": {"defect": "F on Bi's site"}, "method": {"name": "DD-RSH-CAM supercell at one k-point, with the atoms held where r²SCAN+rVV10 left them after a search in PBEsol, and corrected for its size", "program": "VASP 6.6.1, with our DFT code for the band gap and the permittivities, and pydefect 0.10.1 for the correction"}, "notes": ["Charges from +2 to 0 were calculated, in a supercell of 48 atoms whose images lie 10.4 Å apart. There, at one mean-value k-point, away from Γ, VASP relaxed ten defect structures with PBEsol, and then, with r²SCAN+rVV10, the best at each charge that the defect held. A relaxation stops, often at its first step in the second functional, once it is predicted to gain under 4 meV more in the first or 8 meV in the second, and that gain is counted. One that runs out of steps may have up to 50 meV left. The size correction (after Kumagai and Oba) uses a static permittivity of 14.4 to 15.7 by axis.", "Only the nearest neighbours are listed, so longer bonds may be left out.", "In our tests on seven alkali halides, DD-RSH-CAM's gap was within 0.45 eV of the measured one in five, and 0.8 and 1.3 eV too wide in the two fluorides. So this gap may be too wide, and levels may lie nearer one edge or both than is given.", "The remaining notes are on the crystal's structure and ground state.", "Without spin–orbit coupling, the gap in r²SCAN+rVV10 of a compound of Pb, Bi or Po can be far wider than the real one, as it is in PbTe and Bi₂Te₃.", "With spin–orbit coupling a gap in r²SCAN+rVV10 is usually too narrow, so it needn't be nearer the real one than the gap without."], "caution": "Some of these results are doubtful; see the notes after them.", "values": {"host_band_gap_eV": 1.71, "stable_charges": [2, 1, 0], "further_charges_may_be_stable": true, "transition_levels": [{"charges": "+2/+1", "above_valence_band_eV": 0.64, "below_conduction_band_eV": 1.07}, {"charges": "+1/0", "above_valence_band_eV": 0.89, "below_conduction_band_eV": 0.82}]}, "structure": {"origin_choice": 2, "cell": {"a": 4.656, "c": 9.748}, "sites": [["Ba", "2c", 0.25, 0.25, 0.3655], ["Mg", "2a", 0.75, 0.25, 0], ["Bi", "2c", 0.25, 0.25, 0.8156], ["F", "2b", 0.75, 0.25, 0.5]], "relaxed_in": "r²SCAN+rVV10", "starting_structure": "a calculated one, made by putting other elements into a structure from the Materials Project or the Crystallography Open Database and relaxing it with the learned potential PET-OMat"}, "ground_state": {"method": "r²SCAN+rVV10", "program": "our DFT code", "energy_above_hull_meV_per_atom": 0, "magnetic_order": "none"}, "notes_on_the_results": {"notes": ["VASP then ran DD-RSH-CAM on three of the defect's structures and on the perfect cell, with the atoms held. Those are the states that were stable in r²SCAN or might become so, and the hybrid hasn't tested any other charge. The valence-band top is the perfect cell's highest level, moved by r²SCAN's step from its k-point to the true top, and the gap of 1.7 eV is DD-RSH-CAM's by our DFT code. These values leave out spin–orbit coupling, which narrows the ground state's gap by 0.56 eV. DD-RSH-CAM's share of exact exchange falls from 100% at short range to 14% at long range, which is the inverse of the crystal's electronic permittivity, and is half way between at 0.4 Å.", "As the Fermi level rises through the gap, the defect's charge goes from +2 to +1, then 0. (+2/+1) lies 0.64 eV above the valence-band top and 1.07 eV below the conduction-band bottom. (+1/0) lies 0.89 eV above the valence-band top and 0.82 eV below the conduction-band bottom. No negative state was found to be stable in the gap.", "Counting from the valence-band top, the study from r²SCAN+rVV10's energies, in HSE06's gap of 1.5 eV, has (+2/+1) at 0.34 eV; (+1/0) at 0.74 eV. That puts (+2/+1) 1.16 eV and (+1/0) 0.76 eV below HSE06's conduction-band bottom.", "At a charge of +2, it has 2 Mg at 1.97 Å and 1 Ba at 3.38 Å, where Bi had 4 Mg at 2.94 Å and 4 Ba at 3.74 Å (of which 3 Ba are now 4.32 to 5.15 Å away and 2 Mg are now 3.53 to 3.62 Å away), and lies 1.3 Å off the site. At a charge of +1, with one unpaired electron and 60% of the atoms' spin on three Bi and two Mg, it has 2 Mg at 1.98 Å and 1 Ba at 2.83 Å, where Bi had 4 Mg at 2.94 Å and 4 Ba at 3.74 Å (of which 3 Ba are now 4.26 to 5.33 Å away and 2 Mg are now 3.80 to 3.83 Å away), and lies 1.6 Å off the site. At a charge of 0, it has 2 Mg at 1.97 to 2.00 Å and 1 Ba at 2.67 Å, where Bi had 4 Mg at 2.94 Å and 4 Ba at 3.74 Å (of which 3 Ba are now 4.30 to 5.44 Å away and 2 Mg are now 3.88 Å away), and lies 1.7 Å off the site.", "No run was made at a negative charge, since the search stops where PBEsol shows no level of the defect's own for more electrons, so such a state isn't ruled out."], "on_the_method": {"known_error": "This sort of defect wasn't checked systematically, but donors' levels deeper than 0.1 eV were 0.4 eV from measured ones on average, and anion vacancies' 0.2 eV."}}, "run_times": {"this_property": ["Our DFT code, r²SCAN DFPT permittivity and Born charges with their ground state (8 atoms, 100 k-points, 500-point k-mesh for the density and further k-points of its own for the field's response): 41 s on 16 vCPUs (AMD EPYC).", "Our DFT code, RPA@r²SCAN dielectric matrix at one q-point with its ground state (8 atoms, 4 k-points, 882 empty bands, 150 eV screening cutoff): 17 s on 16 vCPUs (AMD EPYC).", "Our DFT code, DD-RSH-CAM single point (8 atoms, 64 k-points): 37 s on 16 vCPUs (AMD EPYC).", "Our DFT code, r²SCAN single point, 2 runs (8 atoms): 9 s (75 k-points) and 16 s (192 k-points) on 4 vCPUs (AMD EPYC).", "Our DFT code, r²SCAN single point with band energies, 2 runs (8 atoms, 75 k-points): 7 s (bands at 3 k-points) and 25 s (bands at 58 k-points) on 4 vCPUs (AMD EPYC).", "Our DFT code, HSE06 single point (8 atoms, 64 k-points): 24 s on 16 vCPUs (AMD EPYC).", "Our DFT code, r²SCAN single point with band energies (8 atoms, 147 k-points, bands at 4 k-points): 11 s on 4 vCPUs (AMD EPYC).", "Our DFT code, r²SCAN DFPT Γ-point phonons, permittivity and Born charges with their ground state (8 atoms, 100 k-points, 500-point k-mesh for the density and further k-points of its own for the field's response): 59 s on 16 vCPUs (AMD EPYC).", "pydefect, finite-size charge corrections, 10 runs: 2 to 3 s each on 4 vCPUs, summing to 21 s.", "Its runs, timed or not, include those on the perfect crystal, and the semilocal search for the defect's structures."]}}